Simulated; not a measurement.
{"formula": "Sc4AuPSe2", "space_group": "P2/m", "property": "Mössbauer parameters", "of": {"nucleus": "197Au"}, "method": {"name": "r²SCAN", "program": "dft", "known_error": "Those of linear gold(I) were 11 to 38% too small, and those of square-planar gold(III) up to 1.9 mm/s off, most of all where the measured one is near zero."}, "notes": ["Spin–orbit coupling is left out, which can move the gradients at and beside Au. In our tests it moved some heavy elements' by next to nothing, and Bi's in Bi₂Se₃ by over half.", "Where the asymmetry is near 1, the signs and Vzz's axis say little.", "The line was fitted to shifts from −1.47 to +2.45 mm/s, so one outside that range may be further off."], "values": {"sites": {"Au": {"isomer_shift_mm_per_s": null, "quadrupole_splitting_mm_per_s": -1.76, "Vzz_1e21_V_per_m2": -14.5, "asymmetry": 0.96, "Vzz_axis": "at 70° to its shortest bond (to Sc)"}}}, "structure": {"cell": {"a": 6.706, "b": 3.794, "c": 6.748, "beta": 108.43}, "sites": [["Sc", "2m", 0.2342, 0, 0.7347], ["Sc", "2n", 0.2442, 0.5, 0.259], ["Au", "1a", 0, 0, 0], ["P", "1f", 0, 0.5, 0.5], ["Se", "1e", 0.5, 0.5, 0], ["Se", "1g", 0.5, 0, 0.5]], "relaxed_in": "r²SCAN", "starting_structure": "a calculated one from the Alexandria database"}, "ground_state": {"method": "r²SCAN", "program": "dft", "energy_above_hull_meV_per_atom": 95, "magnetic_order": "none"}, "notes_on_the_results": {"notes": ["The parameters are for atoms at rest. Velocities are for the γ ray of 77.3 keV. The splitting has the sign of eQVzz, for the ground level's tabulated quadrupole moment Q of +547 mb (Stone, IAEA, INDC(NDS)-0833, 2021).", "At Au the isomer shift comes out as +8.69 mm/s.", "By Löwdin's projections in the DFT code, Au's d orbitals hold 9.59 electrons, and dxy + dx²−y² − (dxz + dyz)/2 − dz² is +0.02, with z along the axis of Vzz. These counts move charge from anions to cations, so they compare only between sites with like neighbours, and to about 0.03 electron. A positive imbalance makes Vzz more positive, but uneven p orbitals, which aren't counted, often outweigh it.", "The isomer shift is against a source in Pt, from the density at the nucleus by a straight line that is fitted to the measured shifts of 12 sites. It misses those by nearly a fifth of their range, so the shift isn't given as a value."]}, "run_times": {"this_property": ["r²SCAN single point with electric field gradients (8 atoms, 2,376 k-points): 75 s on 16 vCPUs (Intel Xeon).", "r²SCAN single point with electric field gradients on a coarser k-mesh as a check (8 atoms, 1,152 k-points): 2.6 min on 4 vCPUs (Intel Xeon).", "r²SCAN single point (8 atoms, 560 k-points): 21 s on 16 vCPUs (Intel Xeon).", "Together these used 36 vCPU-minutes."]}}